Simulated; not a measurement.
{"property": "core-level binding energies and their shifts (XPS)", "surface": "Si₀.₅Ge₀.₅(100)-(2×1), with one Cl on each dimer atom", "species": "SiH2I2 (diiodosilane), after a reaction on the surface. It is split into ClH2ISi (with Cl from the slab, with no bond to the surface) and I (bonded to the surface's Ge). Within the adsorbate 1 I–Si bond opened. Within the slab 1 Ge–Cl bond opened.", "structure_from": "r²SCAN+rVV10 in our DFT code relaxed it, after a search with a learned potential. That search was for the whole adsorbate and met this product on the way, so other products may lie lower, and the barrier to it wasn't calculated. In that functional it lies at -0.70 eV from the clean slab and the free adsorbate.", "series": ["Core levels of the products of the adsorption of the disubstituted silanes, SiH2X2, on Si₀.₅Ge₀.₅(100)-(2×1), with one Cl on each dimer atom, changing the group X", "Core levels of the products of the adsorption of SiH2I2 on the Cl-ended (100) faces of Si and Ge, changing the share of Ge", "Core levels of the products of the adsorption of SiH2I2 on Si₀.₅Ge₀.₅(100), changing how the surface is ended"], "slab": "The slab was cut from the bulk crystal, with 7 atomic layers and an H-capped back. The lowest 2 layers and their H are held. Here its cell has 29 Si, 28 Ge, 18 H, 8 Cl and 2 I in all, on 1.22 nm², which makes 0.82 of the added species per nm². The alloy is one random arrangement, with each layer half Ge and every dimer Si–Ge, whereas Ge gathers at a real face.", "definition": "A binding energy is the energy that takes one electron out of that atom's core shell, with the other electrons relaxed and the nuclei held, as in the main line of an X-ray photoelectron spectrum (XPS). It counts from the clean face's vacuum level, with the substrate's own lines held where they are on the clean face, as spectra are aligned in practice. A measured spectrum counts from the sample's Fermi level, and so lies several eV lower, so it's the distances between the lines here, the substrate's included, that compare with one. A shift is this line less the other, so that a positive one is a higher binding energy. Its initial-state part is the change in the depth of the shell's Kohn–Sham level without a hole, and its final-state part is the rest, which is negative where the hole is better screened. Satellites, multiplets and vibrations are left out.", "method": "Plane-wave PAW DFT in VASP 6.6.1, in r²SCAN, HSE06 and PBEsol, all on that one structure, with a cutoff of 450 eV, real-space projectors, Gaussian smearing of 0.05 eV, a shifted 2×2 mesh, and the Coulomb kernel cut off across the vacuum. The PAW files are Si_GW, Ge_d, H, Cl_GW and I. Each energy is the difference of two self-consistent total energies, with and without the hole (ΔSCF). The hole is spherical and has no spin, and the rest of the core is frozen. The runs have no spin. The electron leaves the slab. Our own classical correction turns the thin slab, with a hole in every cell, into a thick solid with one hole. It treats the hole as a charge in a layered dielectric (after Komsa and Pasquarello, Phys. Rev. Lett. 110, 095505, 2013), whose permittivity is the slab's own answer to a field in r²SCAN. With a hole the bands' fillings are held, with few or no empty bands, so VASP's warnings of too few bands and of their order are expected. The energy is minimised until a step gains under 3 meV, or for at most 16 steps (twice, if those still gain over 30), in PBEsol from the ground state's orbitals, and then in each other functional from the last one's. That aims at the state which grows out of the ground state, though where the hole pulls an empty level down, electrons can drift into it. Ge's 3d shell is in the valence, so a hole in its 3p shell stands in for one in 3d. HSE06 took one point of that mesh, plus r²SCAN's change from there to the whole mesh. Charges are Bader's, from critic2, and count the hole's own. They're only a rough guide to a shift, since a hole makes its atom's basin swell, and the border between two atoms of one element moves easily. So a species' gain of Bader electrons overstates what the hole draws from the slab, most of all where its atom is bonded to the surface. A bond here is a distance within about 0.4 Å of the sum of two covalent radii. For H that is 0.3 Å, so a line's fragment may be named without an H that bridges to the surface.", "scale": "The calculation gives only differences, so each functional is made to match one measured line of each element, which no shift depends on: Si 2p3/2 at 107.1 eV in SiH4 gas (our estimate from the 107.3 eV that Ozaki et al., 2016 give for Si 2p, which we take for the doublet's centre); I 3d5/2 at 627.56 eV in HI gas (as given by Beach, 1985); Ge 3d5/2 at 36.85 eV in GeH4 gas (our estimate from the unresolved doublet's 36.9 eV in Perry and Jolly, 1973, on a later calibration); Cl 2p3/2 at 207.39 eV in HCl gas (as given by Beach, 1985).", "known_errors": "Our lab check was on bare and ended faces of Si, Ge, diamond and SiC, small organic molecules on Si and Ge, and bare III–V faces. r²SCAN missed 31 measured shifts between two lines of one element in one sample by 0.12 eV on average, or 25% of their mean size (HSE06 by 0.12 eV and PBEsol by 0.14 eV), and by 0.6 at most, and had the right sign in 24 of the 25 of 0.2 eV or more. It missed 6 distances between lines of unlike elements by 0.17 eV on average, or 0.06% (HSE06 by 0.16 eV and PBEsol by 0.24 eV), and by 0.3 at most. In a change of those from one species or surface to another it missed by 0.23 eV, or 25% of the changes' mean size. That met our own marks. It had no case like this one, with such a species on this sort of substrate, so these values' errors may be larger. On the molecules by which we chose the PAW files, r²SCAN's shifts differed on average from those of all-electron PySCF, whose whole core relaxes, by 0.18 eV for Si (7%; 6 molecules; 0.11 eV in the final-state part alone), 0.05 eV for I (1%; 3 molecules; 0.32 eV in the final-state part alone), 0.04 eV for Ge (1%; 5 molecules; 0.10 eV in the final-state part alone) and 0.09 eV for Cl (3%; 7 molecules; 0.03 eV in the final-state part alone). In tests on a few insulators and semiconductors, a line moved by 0.03 eV on average and 0.16 at most with the holes twice as far apart, at the same coverage (21 holes, in PBEsol); by 0.03 eV on average and 0.10 at most with a thicker slab (9 holes, in PBEsol); by 0.01 eV on average and 0.08 at most with a finer k-mesh (15 holes, in PBEsol); by 0.03 eV on average and 0.13 at most with a cutoff of 600 eV and exact projectors (9 holes, in r²SCAN). Between our thin slabs of one compound, the distance of the substrate's own lines from each other varies by up to about 0.4 eV (0.7 in SrTiO₃). No shift of a surface species from a free molecule was checked against measurements, and such a one also has the error of the face's vacuum level. The lines are for this coverage, and include the field of the species in the other cells. In three PBEsol tests outside metals, a quarter of the coverage moved a line by 0.14 to 0.37 eV, or 14 to 27% of the species' change to the vacuum level. A line also depends on its structure: bonds 0.02 Å shorter moved one molecule's Hf 4f by 0.22 eV.", "substrate": {"about": "Its own lines are of a hole on one atom near the clean slab's middle, which is only 6 Å under its outermost atoms, moved by their initial-state shifts to the mean of that element's atoms there.", "binding_energy_eV": {"Si 2p3/2": {"r²SCAN": 105.31, "HSE06": 105.43, "PBEsol": 105.36}, "Ge 3d5/2": {"r²SCAN": 34.98, "HSE06": 35.11, "PBEsol": 34.96}}, "standard_deviation_of_those_atoms'_levels_in_r²SCAN_eV": {"Si": 0.14, "Ge": 0.1}, "electronic_permittivity_in_the_slab's_middle_in_r²SCAN": 12.6, "change_of_the_vacuum_level_from_the_clean_face's_in_r²SCAN_eV": 0.0}, "lines": [{"line": "Si 2p3/2", "atom": "Si1", "which_is": "Si in H2ISi, bonded to 2 H and I, and to Cl of the surface", "atoms_like_it_with_itself": 1, "bond_lengths_ang": {"H": [1.47, 1.47], "I": [2.44], "surface Cl": [2.05]}, "height_over_the_clean_face's_outermost_heavy_atom_ang": 3.0, "binding_energy_eV": {"r²SCAN": 107.29, "HSE06": 107.34, "PBEsol": 107.17}, "shifts": [{"from": "the substrate's own line", "eV": {"r²SCAN": 1.98, "HSE06": 1.91, "PBEsol": 1.8}, "initial-state_part_in_r²SCAN_eV": 0.09, "final-state_part_in_r²SCAN_eV": 1.89}, {"from": "free SiH2I2's Si bonded to 2 H and 2 I", "eV": {"r²SCAN": -0.74, "HSE06": -0.73, "PBEsol": -0.8}, "initial-state_part_in_r²SCAN_eV": 0.09, "final-state_part_in_r²SCAN_eV": -0.83}], "in_r²SCAN": {"bader_charge_without_and_with_the_hole_e": [2.57, 1.48], "species'_gain_of_bader_electrons_with_the_hole": 0.5, "correction_for_the_hole's_images_already_included_eV": 3.48}}, {"line": "I 3d5/2", "atom": "I2", "which_is": "I, bonded to Ge of the surface", "atoms_like_it_with_itself": 1, "bond_lengths_ang": {"surface Ge": [2.52]}, "height_over_the_clean_face's_outermost_heavy_atom_ang": 0.3, "binding_energy_eV": {"r²SCAN": 624.96, "HSE06": 624.99, "PBEsol": 624.91}, "shifts": [{"from": "free SiH2I2's I bonded to Si", "eV": {"r²SCAN": -1.68, "HSE06": -1.65, "PBEsol": -1.74}, "initial-state_part_in_r²SCAN_eV": 0.41, "final-state_part_in_r²SCAN_eV": -2.09}], "in_r²SCAN": {"bader_charge_without_and_with_the_hole_e": [-0.25, 0.22], "species'_gain_of_bader_electrons_with_the_hole": 0.49, "correction_for_the_hole's_images_already_included_eV": 2.8}}, {"line": "I 3d5/2", "atom": "I3", "which_is": "I in H2ISi, bonded to Si", "atoms_like_it_with_itself": 1, "bond_lengths_ang": {"Si": [2.44]}, "height_over_the_clean_face's_outermost_heavy_atom_ang": 3.5, "binding_energy_eV": {"r²SCAN": 625.71, "HSE06": 625.72, "PBEsol": 625.7}, "shifts": [{"from": "free SiH2I2's I bonded to Si", "eV": {"r²SCAN": -0.93, "HSE06": -0.92, "PBEsol": -0.95}, "initial-state_part_in_r²SCAN_eV": 0.08, "final-state_part_in_r²SCAN_eV": -1.01}], "in_r²SCAN": {"bader_charge_without_and_with_the_hole_e": [-0.56, 0.14], "species'_gain_of_bader_electrons_with_the_hole": 0.23, "correction_for_the_hole's_images_already_included_eV": 3.52}}, {"line": "Ge 3d5/2", "atom": "Ge4", "which_is": "surface Ge bonded to 2 Si and Ge, and to I of the species", "atoms_like_it_with_itself": 1, "bond_lengths_ang": {"Si": [2.41, 2.46], "Ge": [2.44], "species I": [2.52]}, "height_over_the_clean_face's_outermost_heavy_atom_ang": -2.1, "binding_energy_eV": {"r²SCAN": 35.35, "HSE06": 35.5, "PBEsol": 35.28}, "shifts": [{"from": "the substrate's own line", "eV": {"r²SCAN": 0.36, "HSE06": 0.39, "PBEsol": 0.32}, "initial-state_part_in_r²SCAN_eV": 0.24, "final-state_part_in_r²SCAN_eV": 0.12}], "in_r²SCAN": {"bader_charge_without_and_with_the_hole_e": [0.09, -0.43], "correction_for_the_hole's_images_already_included_eV": 2.67}}, {"line": "Cl 2p3/2", "atom": "Cl5", "which_is": "surface Cl bonded to Si of the species", "atoms_like_it_with_itself": 1, "bond_lengths_ang": {"species Si": [2.05]}, "height_over_the_clean_face's_outermost_heavy_atom_ang": 3.5, "binding_energy_eV": {"r²SCAN": 205.24, "HSE06": 205.22, "PBEsol": 205.19}, "in_r²SCAN": {"bader_charge_without_and_with_the_hole_e": [-0.75, 0.02], "correction_for_the_hole's_images_already_included_eV": 3.52}}], "agreement_of_the_functionals": {"shifts_whose_sign_they_agree_on": 5, "shifts_whose_sign_they_disagree_on": 0, "their_mean_span": "0.08 eV, or 7% of the shifts' mean size"}, "clean_face's_top_atoms'_binding_energies_in_r²SCAN_eV": ["Cl bonded to Ge, 0.1 Å deep: 204.16", "Si bonded to Cl and 3 Ge, 2.0 Å deep: 106.12", "Ge bonded to Cl, 2 Ge and Si, 2.0 Å deep: 35.53", "Cl bonded to Si, 0.1 Å deep: 204.76", "Si bonded to Cl, Si and 2 Ge, 2.1 Å deep: 106.08", "Ge bonded to Cl, 2 Si and Ge, 2.1 Å deep: 35.53", "Ge bonded to Cl and 3 Si, 2.1 Å deep: 35.52", "Si bonded to Cl, 2 Si and Ge, 2.1 Å deep: 106.07"], "structure": {"about": "In Å, with z along the outward normal. The atoms with lines are numbered, and the rest of the species and the slab's nearest atoms follow.", "cell_ang": [[11.067, 0.0, 0.0], [0.0, 11.067, 0.0], [0.0, 0.0, 25.0]], "atoms": ["Si1 0.00 0.00 0.00", "I2 -2.92 -0.10 -2.70", "I3 -1.42 1.91 0.55", "Ge4 -2.29 -0.73 -5.05", "Cl5 -0.92 -1.75 0.51", "H 0.24 0.00 -1.45", "H 1.25 0.12 0.78", "Si -4.11 -1.62 -6.35", "Ge -1.33 1.17 -6.24", "Si -0.54 -2.46 -5.05", "Cl 2.79 -0.08 -3.02", "Cl 0.03 2.73 -3.14", "Cl -0.05 -2.97 -3.12", "Si -2.78 -2.93 -7.80"]}, "run_times": ["the ground state of a slab in VASP, in PBEsol and then r²SCAN, with its answer to a field (85 atoms): 1,121 s on 16 vCPUs (AMD EPYC).", "the ground state of a slab in VASP, in PBEsol and then r²SCAN and then HSE06 (85 atoms): 1,607 s on 16 vCPUs (AMD EPYC).", "a core hole of a slab in VASP, in PBEsol and then r²SCAN, 5 runs (85 atoms): 560 to 1,623 s each on 16 vCPUs (AMD EPYC, Intel Xeon).", "a core hole of a slab in VASP, in PBEsol and then r²SCAN and then HSE06, 5 runs (85 atoms): 867 to 1,573 s each on 16 vCPUs (AMD EPYC, Intel Xeon)."]}